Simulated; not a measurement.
{"formula": "Bi3SbO7", "space_group": "P-1", "property": "point defect", "of": {"defect": "O vacancy", "site": ["O", "2i", 0.4703, 0.3775, 0.1839]}, "method": {"name": "r²SCAN supercell at one k-point, searched from several starting structures in PBEsol, corrected for its size, and set against HSE06's band edges", "program": "VASP 6.6.1, with our DFT code for the band edges and the permittivity, and pydefect 0.10.1 for the correction", "known_error": "Seven anion vacancies' levels were 0.6 eV from measured ones on average; formation energies were 0.5 eV off for Schottky and Frenkel pairs, nearly all in halides, and a like calculation of neutral oxygen vacancies was 0.8 eV off."}, "notes": ["In such a compound of Bi, HSE06's gap may be too wide as well as too narrow, and the levels' depths err with it. The edges' error also passes into the formation energies of charged states, and of those with a shallow or localised carrier.", "The remaining notes are on the crystal's structure and ground state.", "With spin–orbit coupling a gap in r²SCAN is usually too narrow, so it needn't be nearer the real one than the gap without."], "caution": "Some of these results are doubtful; see the notes after them.", "values": {"host_band_gap_eV": 3.53, "stable_charges": [2, 0], "further_charges_may_be_stable": true, "transition_levels": [{"charges": "+2/0", "above_valence_band_eV": 2.11, "below_conduction_band_eV": 1.42}], "formation_energy_with_fermi_level_at_valence_band_top_eV": {"+2": -2.96, "+1": -0.7, "0": 1.26}, "formation_energy_with_fermi_level_in_mid_gap_eV": 0.57, "growth_for_these_energies": {"favours_the_defect": "most", "chemical_potentials_from_elements_at_0_K_eV": {"O": -2.19}, "in_equilibrium_with": ["elemental Bi", "solid BiSbO₄ from the Materials Project"]}, "opposite_growth": {"chemical_potentials_from_elements_at_0_K_eV": {"O": -1.1}, "in_equilibrium_with": ["O₂ gas at 1000 K and 1 bar"], "adds_to_formation_energy_eV": 1.09}, "capture_of_a_carrier": {"charge_before": 0, "captures": "hole", "zero_phonon_line_eV": 1.96, "relaxation_energy_eV": 0.63, "mean_phonon_energy_meV": 43, "huang_rhys_factor": 14.5, "classical_barrier_to_nonradiative_capture_eV": 0.7, "emission_peak_if_radiative_eV": 1.33, "emission_width_at_300_K_eV": 0.47}}, "structure": {"cell": {"a": 6.643, "b": 7.032, "c": 7.62, "alpha": 73.5, "beta": 89.24, "gamma": 75.84}, "sites": [["Bi", "2i", 0.2611, 0.543, 0.3678], ["Bi", "2i", 0.2647, 0.4962, 0.8777], ["Bi", "2i", 0.4883, 0.009, 0.2557], ["Sb", "1a", 0, 0, 0], ["Sb", "1b", 0, 0, 0.5], ["O", "2i", 0.0942, 0.9279, 0.2687], ["O", "2i", 0.1118, 0.7026, 0.6189], ["O", "2i", 0.1141, 0.7017, 0.0355], ["O", "2i", 0.2738, 0.0576, 0.524], ["O", "2i", 0.2741, 0.0499, 0.9424], ["O", "2i", 0.4703, 0.3775, 0.1839], ["O", "2i", 0.4722, 0.3381, 0.6371]], "relaxed_in": "r²SCAN", "starting_structure": "a measured one from the Crystallography Open Database"}, "ground_state": {"method": "r²SCAN", "program": "our DFT code", "energy_above_hull_meV_per_atom": 0, "magnetic_order": "none"}, "notes_on_the_results": {"notes": ["Charges from +2 to 0 were calculated, in a supercell of 66 atoms whose images lie 10.0 Å apart. There, at one mean-value k-point, away from Γ, VASP relaxed nine defect structures with PBEsol, and then, with r²SCAN, the best at each charge that the defect held. A relaxation stops, often at its first step in the second functional, once it is predicted to gain under 4 meV more in the first or 8 meV in the second, and that gain is counted. One that runs out of steps may have up to 50 meV left. The size correction (after Kumagai and Oba) uses a static permittivity of 18 to 54 by axis. Of three sites it is on the one that is lowest at a charge of +2, by 0.50 and 1.34 eV in PBEsol. Its other charges were started only there, and on another site its levels may differ. Of the seven sites that O has, only three were calculated.", "Aligned by the mean electrostatic potential, HSE06's valence-band top lies 0.51 eV below r²SCAN's, and its conduction-band bottom 0.22 eV above r²SCAN's, whose gap is 2.80 eV with the supercell's settings. These values leave out spin–orbit coupling, which narrows the ground state's gap by 0.25 eV. Unless it is said below, a deep level stays put while those edges move, so its depth changes by that edge's shift.", "The level (+2/0) takes more than one electron at once (negative U), and there the charge +1 lies 0.15 eV higher.", "At a charge of +2, its 4 nearest Bi (at first 2.15 to 2.53 Å away) move by 0.1 to 0.4 Å outwards. At a charge of 0, its 4 nearest Bi (at first 2.15 to 2.53 Å away) move by up to 0.2 Å outwards and 0.3 Å inwards.", "At a charge of 0 the defect can capture a hole from the valence-band top, which frees 1.96 eV. The atoms then move, by 3.9 amu^½ Å in mass-weighted distance, and give 0.63 eV to phonons, so the emission peaks at 1.33 eV. Of that relaxation, 0.29 eV is the correction for the cell's size, mostly for the ions' polarisation beyond it. The motion and its forces are only those within the cell. By the forces that set off that motion, the phonons' mean energy is 43 meV, and so the Huang–Rhys factor is 14. That makes the band 0.39 eV wide at half its height in the cold, and 0.47 eV at 300 K. The two states' parabolas cross 0.70 eV up, which is the classical barrier to capture without light. Any error in HSE06's gap passes into these energies. This capture is at the level (+1/0), 1.96 eV above the valence-band top and 1.57 eV below the conduction-band bottom. That isn't among the levels above, since the state at a charge of +1 misses being stable by 0.15 eV where it comes nearest. In that state, with one unpaired electron and 59% of the atoms' spin on one Bi, its 4 nearest Bi (at first 2.15 to 2.53 Å away) move by up to 0.3 Å outwards and 0.2 Å inwards. Stiff modes rule the phonons' mean energy, so the Huang–Rhys factor is a lower bound. The hole is taken from its band's edge, though by this method it first traps itself in this crystal, by 0.48 eV, which would lower the zero-phonon line by as much. In our tests in GaN, this method's emission peaks were 0.15 to 0.9 eV too low.", "No run was made at a negative charge, since the search stops where PBEsol shows no level of the defect's own for more electrons, so such a state isn't ruled out.", "O₂ is taken as no richer than at 1000 K and 1 bar, and all else is at 0 K. With the Fermi level less than 1.48 eV above the valence-band top its energy is below zero, so it would form until it had pushed the Fermi level back.", "The remaining notes are on the crystal's structure and ground state.", "Without spin–orbit coupling, a wide gap in r²SCAN of an oxide of Bi is typically within about 10% of the measured edge of absorption."]}, "run_times": {"this_property": ["Our DFT code, r²SCAN single point (22 atoms, 36 k-points): 13 s on 4 vCPUs (Intel Xeon 6975P-C).", "Our DFT code, HSE06 single point with band energies (22 atoms, 36 k-points, bands at 3 k-points): 4.4 min on 16 vCPUs (AMD EPYC).", "Our DFT code, r²SCAN single point with band energies (22 atoms, 60 k-points, bands at 4 k-points): 10 s on 16 vCPUs (AMD EPYC).", "Our DFT code, r²SCAN DFPT Γ-point phonons, permittivity and Born charges with their ground state (22 atoms, 48 k-points, further k-points of its own for the field's response): 2.1 min on 16 vCPUs (AMD EPYC).", "pydefect, finite-size charge corrections, 10 runs: 2 to 3 s each on 4 vCPUs (AMD EPYC), summing to 21 s.", "Its runs, timed or not, include those on the perfect crystal, and any on an element, but not those behind its hull of competing phases."]}}